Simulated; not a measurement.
{"fragment": "MoO(HCl)(NH2)Cl3", "formula": "MoH3NOCl4", "face": "β-Mo₂N(001)", "about": "Part of a network of reactions for the thermal atomic layer deposition of Mo2N on itself. The slab was cut from the crystal at rev-vdW-DF2's lattice (a = 4.244, c = 7.987 Å), and is 10.3 Å thick, with its lowest 67% of atoms held and Mo and N outermost. In rev-vdW-DF2 it had the lowest surface energy of 12 endings with the film's own formula, of 8 low-index faces that aren't polar, each in its smallest cell. In rev-vdW-DF2's tests of this slab with Cl, CO and an adatom, a finer k-mesh than the energies' moved an energy of adsorption by up to 0.03 eV (1.3%), a wider cell (where the site was the same) by 0.01 eV (0.4%), and more held layers by 0.01 eV (0.6%), where the percentages are of those energies' mean size. In rev-vdW-DF2 3.5% of the bulk crystal's phonon modes are imaginary, down to 125i cm⁻¹, so it may distort, though this slab didn't. By that functional's static energies this ending would take up more N wherever the film is stable, so a lone fragment here binds to a face that would probably be partly covered. Vibrations are taken on a rigid slab, so by the reduced mass the stretch of a bond to one of its N, other than H's, can be a quarter or more too low. The film is taken to be this form of the crystal, though it may grow in another, or be amorphous.", "method": "Plane-wave PAW DFT. rev-vdW-DF2 made the structures and vibrations, from starts that learned potentials proposed, and r²SCAN+rVV10, optB88-vdW and RPBE are single points on those structures. optB88-vdW is close kin to rev-vdW-DF2, so their agreement shows little, and RPBE has no dispersion, so it binds large fragments too weakly. A star marks what is adsorbed. Each fragment is alone in its cell on a clean face, where a film that grows is crowded and rough. Energies are electronic, with no zero-point energy unless they say so. The slab is Mo72N36, with its lowest 72 atoms held, in a cell of 1.08 nm² by 30 Å, with a dipole correction. Its k-mesh is 2×2 shifted for structures and 3×3 shifted for energies, which are extrapolated from a Gaussian smearing of 0.2 eV. Each energy had a search for lower electronic states. rev-vdW-DF2's also tested for a magnet, and the other methods have spin only where it found one. Free molecules and solids were relaxed in rev-vdW-DF2 too, in cells and meshes of their own, and each method has one cutoff for them and the slab. Atoms count as bonded within 1.22 times the sum of their covalent radii plus 0.1 Å, and hollows of different stacking aren't told apart. Wavenumbers are with the slab held still, so by the reduced mass the stretch of a bond to one of its atoms is too low, by up to about half where that atom is much the lighter.", "search": "The learned potential PET-MAD relaxed 112 starts, which were made by docking it at random sites. It then tried 96 changes to the lowest. Another learned potential relaxed 144 more starts. DFT relaxed 6 of the proposed structures. Its state came from none of those searches' starts, but from a second search or a saddle's descent.", "known_errors": ["Against 9 binding energies of H, O and small molecules on Ru, Rh and Ir, derived from measurements, the mean absolute error was 0.33 eV (29% of the mean size) in rev-vdW-DF2, 0.49 (43%) in r²SCAN+rVV10, 0.33 (29%) in optB88-vdW and 0.29 (25%) in RPBE. In rev-vdW-DF2, all of them were too strong. RPBE's error is mostly that of NH₃ and two alkanes, which it binds too weakly or not at all. In rev-vdW-DF2, 7 differences between them of over 0.2 eV (0.61 on average) were 25% off, and 100% had the right sign. So rev-vdW-DF2 missed our pass mark (0.2 eV and 25%, with differences under 50% off and 85% right in sign). Trends between faces are barely tested. No measured case had a halogen, a precursor or a large ligand, or was on Mo or a compound.", "In all 26 whole reactions that were checked against tabulated enthalpies (of metal halides, carbonyls and RuO₄), all four methods put the way from the gaseous precursor to the film too far uphill, by a mean 1.6 to 1.9 eV a molecule (47% to 57% of the mean size). Their spread doesn't show this error, and how it's shared among the steps is unknown.", "A random 75 early fragments were searched again, about three times as hard and from another seed. In rev-vdW-DF2 that found a state over 0.1 eV lower (3% of a mean formation energy) in 6 of them, by at most 0.8 eV. The larger ones among them had had about 50 to 65 starts on PET-MAD, where later ones have 112."], "first_starts_that_became_something_else_on_PET-MAD": {"MoO(NH2)Cl2* + 2 Cl* + H*": 19, "MoO(NH2)Cl* + HCl* + 2 Cl*": 11, "MoO(NH2)Cl2* + HCl* + Cl*": 10, "MoO(NH2)Cl4* + H*": 9, "others": 55}, "formation_energy_eV": {"reaction": "Mo(solid) + 4 HCl(g) + NH3(g) + H2O(g) → MoO(HCl)(NH2)Cl3* + 3 H2(g)", "rev-vdW-DF2": -5.31, "r²SCAN+rVV10": -6.0, "optB88-vdW": -5.76, "RPBE": -2.16, "range": "3.84 eV, 80% of their mean size (0.69 eV without RPBE)", "signs": "agree"}, "in_rev-vdW-DF2": {"bonded": "Mo to 4 Mo; Cl to 1 Mo (×3); N to 1 Mo; O to 4 Mo", "bonds_to_the_slab_Å": {"Mo1–Mo(s)": [2.61, 2.84, 3.3, 3.43], "Cl4–Mo(s)": [2.48], "Cl5–Mo(s)": [2.53], "Cl6–Mo(s)": [2.48], "N7–Mo(s)": [2.13], "O10–Mo(s)": [2.05, 2.18, 2.22, 2.22]}, "own_bonds_Å": {"Mo1–Cl2": 2.69, "Cl2–H3": 1.31, "Mo1–Cl4": 2.57, "Mo1–Cl5": 2.53, "Mo1–Cl6": 2.43, "Mo1–N7": 2.1, "Mo1–O10": 2.06}, "bader_charge_e": -1.99, "bader_charges_e": {"Mo1": 1.32, "Cl2": -0.26, "Cl4": -0.6, "Cl5": -0.61, "Cl6": -0.58, "N7": -1.14, "O10": -1.13}, "work_function_eV": {"clean": 4.15, "with_it": 3.75}, "d_band_centre_of_the_bonded_atoms_when_clean_eV": -0.33, "largest_move_of_a_slab_atom_Å": 0.59, "wavenumbers_cm-1": "58 65 88 95 102 127 135 150 185 191 202 203 211 217 225 251 299 327 423 425 502 534 587 656 781 800 1494 2675 3286 3378", "poses_and_their_eV_above_it_on_the_structures_mesh": [["Mo to 4 Mo; Cl to 1 Mo (×3); N to 1 Mo; O to 4 Mo", 0.0], ["Mo to 1 Mo; Cl to 1 Mo (×3); O to 2 Mo", 0.32], ["Mo to 2 Mo; Cl to 2 Mo (×2); O to 2 Mo", 0.67], ["Cl to 1 Mo; Cl to 2 Mo; N to 1 Mo", 0.88]], "structure_Å": "Mo1 0.00 0.00 1.81; Cl2 0.12 -0.13 4.49; H3 -0.92 -0.93 4.48; Cl4 -1.85 1.70 2.34; Cl5 -1.82 -1.70 2.27; Cl6 1.80 1.59 2.17; N7 1.35 -1.61 1.94; H8 2.29 -1.39 2.30; H9 1.00 -2.43 2.44; O10 -0.86 0.21 -0.05; Mo(s) -1.89 -1.74 -0.26; Mo(s) 1.07 1.29 -0.19; Mo(s) -2.34 1.64 -0.09; Mo(s) 1.15 -1.68 -0.18; Mo(s) -0.40 -0.30 -2.12"}, "doubts": ["Some of these results are doubtful; see the notes after them."], "notes_on_the_results": {"doubts": ["In DFT 1 of its 6 starts didn't stay whole, and the lowest of those became MoO(HCl)(NH2)Cl2* + Cl*, so this minimum may be a high and short-lived one, whose energy is no guide to how strongly the face binds it."]}, "run_times": ["a search for a fragment's poses with the learned potential PET-MAD (118 atoms): 1,434 s on 16 vCPUs (AMD EPYC).", "relaxations with a learned potential, and not DFT (118 atoms): 33 s on one shared H100.", "rev-vdW-DF2 relaxation of a slab, 7 runs (108 to 118 atoms): 56 to 4,345 s each on 16 vCPUs (AMD EPYC, Intel Xeon).", "rev-vdW-DF2 single point on a slab, with a search for lower electronic states, 3 runs (108 to 118 atoms): 44 to 947 s each on 16 vCPUs (AMD EPYC, Intel Xeon).", "r²SCAN+rVV10 single point on a slab, with a search for lower electronic states, 2 runs (108 to 118 atoms): 206 to 409 s each on 16 vCPUs (AMD EPYC, Intel Xeon).", "optB88-vdW single point on a slab, with a search for lower electronic states, 2 runs (108 to 118 atoms): 107 to 158 s each on 16 vCPUs (Intel Xeon).", "RPBE single point on a slab, with a search for lower electronic states, 2 runs (108 to 118 atoms): 61 to 176 s each on 16 vCPUs (AMD EPYC, Intel Xeon).", "rev-vdW-DF2 force constants of an adsorbate by finite differences in the DFT code, 2 runs (118 atoms): 821 to 2,617 s each on 16 vCPUs (AMD EPYC, Intel Xeon)."]}